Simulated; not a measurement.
{"formula": "La6Co2Sb", "space_group": "Immm", "property": "Bader charges", "method": {"name": "r²SCAN, with Bader's analysis of the density", "program": "our DFT code", "known_error": "In our tests on over 100 crystals, our DFT code's and VASP's mean charges of an element differed by 0.01 e in the median, and by about 0.3 e at most, in perchlorates, where our DFT code's match a calculation with all the electrons."}, "notes": ["Sites are numbered by element in the order of the structure's list, and are given only where an element's atoms differ by 0.05 e or more.", "A Bader charge is not an oxidation state: in a salt it's usually smaller, and in an alloy it also counts how the atoms share the space.", "Our own script averages the atoms' charges, and gives any maximum of the density on a bond between two like atoms of a non-metal or metalloid to those atoms.", "Electrons between the atoms, as in an electride, count as an atom's unless the density has a maximum there.", "The values leave out spin–orbit coupling.", "The remaining notes are on the crystal's structure and ground state.", "r²SCAN puts the magnetic metals Cr, Fe and Co too low in energy beside many of their compounds, so one that has been made can seem unstable, most of all where that element is among its competing phases."], "caution": "The crystal's structure or ground state is in some doubt; see the notes after the results.", "structure": {"cell": {"a": 9.336, "b": 10.431, "c": 10.923}, "sites": [["La", "8l", 0, 0.2005, 0.277], ["La", "8m", 0.3053, 0, 0.3262], ["La", "8n", 0.1927, 0.1734, 0], ["Co", "4g", 0, 0.3646, 0], ["Co", "4i", 0, 0, 0.1404], ["Sb", "2b", 0, 0.5, 0.5], ["Sb", "2c", 0.5, 0.5, 0]], "relaxed_in": "r²SCAN", "starting_structure": "a calculated one from the Alexandria database"}, "values": {"mean_charges_e": {"La": 0.79, "Co": -1.49, "Sb": -1.76}, "charges_of_unlike_sites_e": {"La1": 0.6, "La2": 0.87, "La3": 0.89, "Co1": -1.56, "Co2": -1.42}, "mean_basin_volumes_Å3": {"La": 29.2, "Co": 22.8, "Sb": 45.2}}, "ground_state": {"method": "r²SCAN", "program": "our DFT code", "energy_above_hull_meV_per_atom": 127, "magnetic_order": "none"}, "notes_on_the_results": {"notes": ["The remaining notes are on the crystal's structure and ground state.", "Started from a learned potential's guess instead, DFT relaxes the crystal into another form, with space group Immm and 29.80 Å³ per atom, which is 5 meV per atom lower, and which the energy above the hull doesn't count."]}, "run_times": {"this_property": ["Our DFT code, r²SCAN single point with Bader charges (18 atoms, 192 k-points): 59 s on 16 vCPUs (Intel Xeon)."]}}